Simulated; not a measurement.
{"formula": "ScIn2Se4", "space_group": "R-3m", "property": "one free layer's structure and bands, and the energy to peel it off the crystal", "method": {"name": "r²SCAN+rVV10", "program": "dft", "known_error": "In our tests its exfoliation energies lay within the wide scatter of measurements for three crystals and 35% under the one measurement for a fourth, and of gapless layers only graphene has been compared, whose work function it put 0.3 eV too low."}, "notes": ["The layer's values leave out spin–orbit coupling.", "The shortest contact between the crystal's layers is Se–Se.", "The layer was relaxed with about 14 Å of vacuum between its images, keeping its symmetry, and wasn't tested for distortions or unstable vibrations. Its cell is converged to about 0.3% by its stress, with any steps made between relaxations in fixed cells.", "The space group and the ground state are the bulk crystal's, as are the sizes of the errors in the later notes, though their warnings about the method hold for the layer too."], "values": {"exfoliation_energy_meV_per_Å2": 18.9, "exfoliation_energy_meV_per_atom": 38, "layer_band_gap_eV": 0.0, "layer_states_at_fermi_level_per_eV_per_atom": 0.54, "layer_work_function_eV": 3.93, "layer_magnetic_order": "none", "layer_thickness_between_outermost_nuclei_Å": 10.56, "layer_strain_when_freed_percent": -0.2, "layer_spacing_in_the_crystal_Å": 13.58, "shortest_contact_between_layers_Å": 3.8}, "structure": {"free_layer": {"layer_group_in_its_standard_setting": "p-3m1", "cell": {"a": 4.028, "b": 4.028, "gamma": 120.0}, "columns": ["element", "x", "y", "height_Å"], "atoms": [["Sc", 0.0, 0.0, 0.0], ["In", 0.3333, 0.6667, -4.051], ["In", 0.6667, 0.3333, 4.051], ["Se", 0.0, 0.0, -5.282], ["Se", 0.3333, 0.6667, -1.441], ["Se", 0.6667, 0.3333, 1.441], ["Se", 0.0, 0.0, 5.282]], "relaxed_in": "r²SCAN+rVV10"}, "bulk_crystal": {"cell": {"a": 4.036, "c": 40.732}, "sites": [["Sc", "3a", 0, 0, 0], ["In", "6c", 0, 0, 0.2337], ["Se", "6c", 0, 0, 0.1299], ["Se", "6c", 0, 0, 0.2981]], "relaxed_in": "r²SCAN+rVV10", "starting_structure": "a calculated one from the Alexandria database"}}, "ground_state": {"method": "r²SCAN+rVV10", "program": "dft", "energy_above_hull_meV_per_atom": 107, "magnetic_order": "none"}, "run_times": {"this_property": ["r²SCAN+rVV10 single point, 6 runs (7 atoms): from 12 s (196 k-points, spin-polarised, cell with vacuum) to 32 s (980 k-points) on 16 vCPUs (AMD EPYC), summing to 2.1 min.", "r²SCAN+rVV10 single point, 2 runs (7 atoms, 196 k-points, cell with vacuum): 12 s each on 4 vCPUs (AMD EPYC).", "r²SCAN+rVV10 relaxation in a fixed cell, 3 runs (7 atoms, 196 k-points, cell with vacuum): from 8 s to 9 s (both of those: 4 steps) on 16 vCPUs (AMD EPYC), summing to 26 s.", "r²SCAN+rVV10 single point with band energies (7 atoms, 196 k-points, bands at 104 k-points, cell with vacuum): 14 s on 16 vCPUs (AMD EPYC).", "Together these used 47 vCPU-minutes."]}}